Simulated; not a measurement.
{"formula": "Sr2Ni2Rh", "space_group": "Immm", "property": "orbital make-up of the electronic states", "method": {"name": "r²SCAN, with Löwdin's projections of the states", "program": "our DFT code", "known_error": "In our tests on 61 crystals, our DFT code and VASP agreed within 0.05 eV on a centre and 1 point on a share nine times in ten, but another choice of orbitals often changes a share by 10 to 60% of itself, and typically moves a centre by 0.1 eV, or by 0.3 for an early metal's d and 0.7 for a metal's p."}, "notes": ["Our DFT code projects the states on free atoms' orbitals, made orthogonal by Löwdin's method, and our own script averages over energy, so counts and shares are approximate.", "A shell's centre is the mean energy of the middle 80% of its filled states, over all its element's atoms, and its marks are the means around their 10% and 90% points. Its count includes its share of the bonds, so a formally empty shell has one too.", "Energies are from the Fermi level, and states are counted down to −12 eV. A shell may have gaps between its marks, so its centre is a mean and needn't be a level. Weight in a distant band can pull a mark far out, and the centre too.", "Densities of states are of both spins, and are converged to about 5%, except beside narrow peaks and in dips. Those at the Fermi level are averaged over about 0.1 eV, so beside a steep edge they take in its tail.", "The rest of the states lies in shells that aren't named, such as most elements' outer s, or in no orbital, as between the atoms. Most metals' empty p shells aren't projected on, so their neighbours' counts and shares take in part of that weight.", "The empty d shell of Sr is projected on for the shares, and not for the counts.", "The d shell of Sr is wide enough to take in part of the neighbours' states, so its weight at the Fermi level can be too high."], "values": {"filled_shells": {"Ni 3d": {"electrons_per_atom": 9.0, "centre_eV": -1.42, "lower_mark_eV": -2.7, "upper_mark_eV": -0.5}, "Rh 4d": {"electrons_per_atom": 8.7, "centre_eV": -2.13, "lower_mark_eV": -3.4, "upper_mark_eV": -0.6}}, "states_at_the_fermi_level_per_eV_per_atom": 0.48, "mean_states_per_eV_per_atom_in_ranges_from_the_fermi_level": {"−1.5 to 0 eV": 1.97, "−0.3 to 0 eV": 0.78, "0 to 0.3 eV": 0.5, "0 to 1.5 eV": 0.6}, "shares_at_the_fermi_level_percent": {"Ni 3d": 41, "Rh 4d": 26, "Sr 4d": 17, "the rest": 16}, "states_at_the_fermi_level_per_eV_per_atom_of_its_element": {"Sr 4d": 0.2, "Ni 3d": 0.5, "Rh 4d": 0.63}}, "structure": {"cell": {"a": 4.377, "b": 5.033, "c": 9.387}, "sites": [["Sr", "4i", 0, 0, 0.3073], ["Ni", "4g", 0, 0.2412, 0], ["Rh", "2b", 0, 0.5, 0.5]], "relaxed_in": "r²SCAN", "starting_structure": "a calculated one from the Alexandria database"}, "ground_state": {"method": "r²SCAN", "program": "our DFT code", "energy_above_hull_meV_per_atom": 61, "magnetic_order": "none"}, "notes_on_the_results": {"notes": ["Within 1.5 eV of the Fermi level the density of states, per eV and atom and averaged over about 0.1 eV, is highest (3.52) at −1.25 eV. It stays above half of that from −2.03 to −0.93 eV, which reaches beyond those 1.5 eV. Within 1.5 eV of the Fermi level it is lowest (0.46) at +0.10 eV."]}, "run_times": {"this_property": ["Our DFT code, r²SCAN single point with density of states, 2 runs (5 atoms, 9×9×9 k-mesh, 17×17×17 k-mesh for the density of states): 20 to 21 s each on 16 vCPUs (AMD EPYC).", "Of these, the runs added for the analysis of the shells (methods run: r²SCAN) used 5.3 vCPU-minutes.", "Of these, the runs added for the analysis of the Fermi level (methods run: r²SCAN) used 5.6 vCPU-minutes.", "A calculation may also rest on runs that weren't added for it."]}}